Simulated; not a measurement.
{"formula": "MgNi3Ga2", "space_group": "P6_3/mmc", "property": "optical response and colour of a metal", "method": {"name": "r²SCAN", "program": "dft", "known_error": "In our tests on 21 metals, its reflectance near 633 nm missed the measured one by 4 percentage points in the median, but by 19 to 28 in copper, TiN and AuAl₂, and in an earlier test by 38 in VN."}, "notes": ["The spectrum is that of independent particles, without local fields or spin–orbit coupling. The free electrons' damping isn't calculated, but taken as 0.1 eV. The transitions between bands are smeared by 0.1 eV, and their lifetimes, which would smooth peaks and dips, are left out.", "A reflectance is a flat surface's at normal incidence, and the colour is that of its mirror reflection in daylight. They and ε are means over polarisations. The film is free-standing and has that mean ε, and the sunlight is AM1.5G. The sphere is far smaller than the wavelength, and a value for a range is a mean over photon energy.", "The lowest plasmon is taken as the first energy at which ε₁ rises through zero with an ε₂ under 2, or under 5 if that zero is sharp. The strongest peak of energy loss can lie far higher. Over 8 eV ε₁ often grazes zero, so the plasmon can be many eV wide, and another zero could have counted. Its energy hasn't been tested against measurement."], "values": {"unscreened_plasma_energy_of_free_electrons_eV": 5.41, "least_unscreened_plasma_energy_over_polarisations_eV": 4.08, "polarisation_of_plasmon_and_onset": "across c", "lowest_plasmon_eV": 15.66, "interband_onset_eV": null, "reflectance_percent": {"450 nm": 46, "550 nm": 52, "633 nm": 62, "650 nm": 64}, "permittivity_at_633_nm": {"ε1": -8.3, "ε2": 14}, "interband_ε2": {"0.5 eV": 44, "0.75 eV": 34, "1 eV": 23, "1.25 eV": 24, "1.5 eV": 25, "2 eV": 13, "3 eV": 9.6, "5 eV": 8.7}, "plasmonic_quality_−ε1/ε2_at_633_nm": 0.57, "colour_CIELAB": {"L*": 78, "a*": 4, "b*": 7, "C*": 9}, "sunlight_absorbed_by_an_opaque_piece_percent": 38, "daylight_through_a_10_nm_film_percent": 33, "width_of_hyperbolic_range_eV": 0.0, "absorption_of_a_small_sphere_in_water_um2_per_um3": {"400 to 700 nm": 22, "700 to 1350 nm": 5.2}, "mean_interband_ε2_from_800_to_2500_nm": 28}, "structure": {"cell": {"a": 4.038, "c": 10.96}, "sites": [["Mg", "2b", 0, 0, 0.25], ["Ni", "2a", 0, 0, 0], ["Ni", "4f", "1/3", "2/3", 0.1293], ["Ga", "4f", "1/3", "2/3", 0.5921]], "relaxed_in": "r²SCAN", "starting_structure": "a calculated one from the Alexandria database"}, "ground_state": {"method": "r²SCAN", "program": "dft", "energy_above_hull_meV_per_atom": 6, "magnetic_order": "none"}, "notes_on_the_results": {"notes": ["The free electrons' plasma energy is 5.41 eV (6.0 across c and 4.1 along c). The plasmon is given for light polarised across c, where the crystal conducts best. That polarisation's ε₁ first rises through zero at 3.07 eV, but with an ε₂ of 9.7 that is too damped to count as a plasmon. The lowest zero that is sharp, or has little loss, is the plasmon at 15.66 eV.", "Up to 8 eV, the mean ε₂ of the transitions between bands has a local peak of 12 at 3.8 eV. For light polarised across c, the ε₂ of the transitions between bands is already over 1 at 0.3 eV, the lowest energy that is looked at, so no onset is given. A clear window, in which it stays under 1 just above the plasmon, is looked for only where the plasmon lies under 5 eV.", "At 633 nm, depending on the polarisation, it reflects 62% across c and 64% along c, a contrast of 2 points.", "Between 0.5 and 5 eV, a small sphere of it in water absorbs with its most prominent peak at 3.24 eV, where its cross-section for each volume is 32 μm² per μm³ and ε is −0.54 + 8.5i for the polarisation that absorbs most. By 5 eV that cross-section has risen further, to 61. The sphere's plasmon needs ε₁ near −3.5 and a small ε₂.", "From 3.75 eV to 4.62 eV, ε₁ is negative for one polarisation and positive for another, and that is the widest of several such stretches. But to count as hyperbolic it has to be larger in size than ε₂ in both, and no such range is 0.05 eV wide. Within that stretch it comes nearest at 4.17 eV, where ε is −2.1 + 11i across c and 2.1 + 11i along c."]}, "run_times": {"this_property": ["r²SCAN single point with independent-particle optics (12 atoms, 484 k-points, 172 bands, k·p interpolation between the k-points): 2.3 min on 4 vCPUs (AMD EPYC)."]}}